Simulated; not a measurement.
{"material": "amorphous Si₀.₇Y₀.₃O₁.₈₅ on GaN", "family": "amorphous insulators on GaN and silicon carbide", "design": {"channel": "GaN", "host": "Si", "guest": "Y", "share": 0.3, "nitrogen": 0}, "what": "one periodic stack of amorphous Si₀.₇Y₀.₃O₁.₈₅ and GaN(0001), with two interfaces", "formula": "Ga120Y12H18N120O83Si28", "method": "Quenched from the melt with the learned potential PET-MAD, and partly relaxed in r²SCAN with the channel's inner planes held. The barriers use this stack's line-up, HSE06 edges for the channel, and dielectric-dependent PBE0 edges for the vibrating glass. The channel is two mirrored halves, whose backs are capped with hydrogen and face each other across a gap.", "check_against_measurements": {"summary": "Barriers for holes were compared with 18 photoemission values from three groups, mostly of simple oxides on GaN. A change of insulator within one group's values was 0.63 eV off, against 1.03 eV for predicting no change, but among the metal oxides alone it was hardly better than predicting no change. Barriers for electrons failed the same check (1.6 eV off, no better than no change), and oxynitrides, the interface's own dipole and the other properties are unchecked.", "properties": {"barrier for holes": {"bar": "missed, with an error in a change of 0.63 eV, where 0.5 was allowed and predicting no change gives 1.03", "least_change_taken_as_resolved": "0.65 eV"}}, "failed": {"barrier for electrons": "an error in a change of 1.63 eV, against a bar of 0.50 and 1.60 for predicting no change"}}, "caveats": ["The hybrid's gaps of these glasses can miss those of real films by about 2 eV either way. Silica's is 9.9 eV against a measured 8.9 (Afanas'ev and Stesmans, 2000), and MgO's barriers on GaN are 2.3 eV for holes and 0.1 for electrons, against a measured 1.2 and 2.8 (Supardan and colleagues, 2019)."], "caution": "Some of these results are doubtful; see the notes after them.", "against_photoemission": "This very pair wasn't compared. In the check's SiO₂ on GaN, the barrier for holes is within 0.1 eV of the median of 2 series of measurements (whose values span 1.2 eV). This design may miss by another amount.", "quench_ps": 13.8, "barriers_ev": {"electrons": 3.632, "holes": 1.028}, "r2scan_gap_at_one_k_point_ev": 1.746, "largest_force_left_ev_angstrom": 0.052, "structure_from_learned_potential": {"lattice_angstrom": [[9.567, 5.524, 0.0], [-9.567, 5.524, 0.0], [0.0, 0.0, 46.655]], "sites_fractional": [["Ga", 0.9928, 0.499, 0.6017], ["Ga", 0.172, 0.8348, 0.6021], ["Ga", 0.9993, 0.0007, 0.5953], ["Ga", 0.1622, 0.3385, 0.6019], ["Ga", 0.3334, 0.6669, 0.6027], ["Ga", 0.3281, 0.1722, 0.6044], ["Ga", 0.511, 0.516, 0.599], ["Ga", 0.6598, 0.8195, 0.6003], ["Ga", 0.5, 0.0036, 0.602], ["Ga", 0.6603, 0.3336, 0.6029], ["Ga", 0.8402, 0.6672, 0.5996], ["Ga", 0.8295, 0.1737, 0.6019], ["N", 0.1669, 0.6654, 0.5883], ["N", 0.3337, 0.0081, 0.5887], ["N", 0.163, 0.1715, 0.5879], ["N", 0.3351, 0.502, 0.5885], ["N", 0.4992, 0.8335, 0.5884], ["N", 0.4928, 0.3378, 0.5889], ["N", 0.6788, 0.6695, 0.584], ["N", 0.8273, 0.9974, 0.5907], ["N", 0.663, 0.1673, 0.5876], ["N", 0.828, 0.4965, 0.5867], ["N", 0.0089, 0.8392, 0.5867], ["N", 0.9968, 0.335, 0.5866], ["Ga", 0.1665, 0.6659, 0.5462], ["Ga", 0.3334, 0.0015, 0.5466], ["Ga", 0.1686, 0.1692, 0.5455], ["Ga", 0.3333, 0.5003, 0.546], ["Ga", 0.4989, 0.8333, 0.5461], ["Ga", 0.4993, 0.3334, 0.5464], ["Ga", 0.6683, 0.6666, 0.5437], ["Ga", 0.8312, 0.0001, 0.5457], ["Ga", 0.6659, 0.1671, 0.546], ["Ga", 0.8324, 0.4986, 0.5456], ["Ga", 0.0015, 0.8327, 0.5448], ["Ga", 0.9996, 0.3341, 0.5456], ["N", 0.0, 0.5, 0.532], ["N", 0.1667, 0.8333, 0.532], ["N", 0.0, 0.0, 0.532], ["N", 0.1667, 0.3333, 0.532], ["N", 0.3333, 0.6667, 0.532], ["N", 0.3333, 0.1667, 0.532], ["N", 0.5, 0.5, 0.532], ["N", 0.6667, 0.8333, 0.532], ["N", 0.5, 0.0, 0.532], ["N", 0.6667, 0.3333, 0.532], ["N", 0.8333, 0.6667, 0.532], ["N", 0.8333, 0.1667, 0.532], ["Ga", 0.0, 0.5, 0.49], ["Ga", 0.1667, 0.8333, 0.49], ["Ga", 0.0, 0.0, 0.49], ["Ga", 0.1667, 0.3333, 0.49], ["Ga", 0.3333, 0.6667, 0.49], ["Ga", 0.3333, 0.1667, 0.49], ["Ga", 0.5, 0.5, 0.49], ["Ga", 0.6667, 0.8333, 0.49], ["Ga", 0.5, 0.0, 0.49], ["Ga", 0.6667, 0.3333, 0.49], ["Ga", 0.8333, 0.6667, 0.49], ["Ga", 0.8333, 0.1667, 0.49], ["N", 0.1667, 0.6667, 0.4763], ["N", 0.3333, 1.0, 0.4763], ["N", 0.1667, 0.1667, 0.4763], ["N", 0.3333, 0.5, 0.4763], ["N", 0.5, 0.8333, 0.4763], ["N", 0.5, 0.3333, 0.4763], ["N", 0.6667, 0.6667, 0.4763], ["N", 0.8333, 1.0, 0.4763], ["N", 0.6667, 0.1667, 0.4763], ["N", 0.8333, 0.5, 0.4763], ["N", 0.0, 0.8333, 0.4763], ["N", 1.0, 0.3333, 0.4763], ["Ga", 0.1667, 0.6667, 0.4344], ["Ga", 0.3333, 1.0, 0.4344], ["Ga", 0.1667, 0.1667, 0.4344], ["Ga", 0.3333, 0.5, 0.4344], ["Ga", 0.5, 0.8333, 0.4344], ["Ga", 0.5, 0.3333, 0.4344], ["Ga", 0.6667, 0.6667, 0.4344], ["Ga", 0.8333, 1.0, 0.4344], ["Ga", 0.6667, 0.1667, 0.4344], ["Ga", 0.8333, 0.5, 0.4344], ["Ga", 0.0, 0.8333, 0.4344], ["Ga", 1.0, 0.3333, 0.4344], ["N", 0.0, 0.5, 0.4207], ["N", 0.1667, 0.8333, 0.4207], ["N", 0.0, 0.0, 0.4207], ["N", 0.1667, 0.3333, 0.4207], ["N", 0.3333, 0.6667, 0.4207], ["N", 0.3333, 0.1667, 0.4207], ["N", 0.5, 0.5, 0.4207], ["N", 0.6667, 0.8333, 0.4207], ["N", 0.5, 0.0, 0.4207], ["N", 0.6667, 0.3333, 0.4207], ["N", 0.8333, 0.6667, 0.4207], ["N", 0.8333, 0.1667, 0.4207], ["Ga", 0.0, 0.5, 0.3787], ["Ga", 0.1667, 0.8333, 0.3787], ["Ga", 0.0, 0.0, 0.3787], ["Ga", 0.1667, 0.3333, 0.3787], ["Ga", 0.3333, 0.6667, 0.3787], ["Ga", 0.3333, 0.1667, 0.3787], ["Ga", 0.5, 0.5, 0.3787], ["Ga", 0.6667, 0.8333, 0.3787], ["Ga", 0.5, 0.0, 0.3787], ["Ga", 0.6667, 0.3333, 0.3787], ["Ga", 0.8333, 0.6667, 0.3787], ["Ga", 0.8333, 0.1667, 0.3787], ["N", 0.1667, 0.6667, 0.365], ["N", 0.3333, 1.0, 0.365], ["N", 0.1667, 0.1667, 0.365], ["N", 0.3333, 0.5, 0.365], ["N", 0.5, 0.8333, 0.365], ["N", 0.5, 0.3333, 0.365], ["N", 0.6667, 0.6667, 0.365], ["N", 0.8333, 1.0, 0.365], ["N", 0.6667, 0.1667, 0.365], ["N", 0.8333, 0.5, 0.365], ["N", 0.0, 0.8333, 0.365], ["N", 1.0, 0.3333, 0.365], ["H", 0.3333, 1.0, 0.3431], ["H", 0.1667, 0.1667, 0.3431], ["H", 0.3333, 0.5, 0.3431], ["H", 0.5, 0.8333, 0.3431], ["H", 0.6667, 0.6667, 0.3431], ["H", 0.6667, 0.1667, 0.3431], ["H", 0.8333, 0.5, 0.3431], ["H", 0.0, 0.8333, 0.3431], ["H", 1.0, 0.3333, 0.3431], ["Ga", 0.0024, 0.5022, 0.0002], ["Ga", 0.1653, 0.8347, 0.9981], ["Ga", 0.9982, 0.996, 0.9981], ["Ga", 0.1689, 0.3356, 0.0063], ["Ga", 0.3344, 0.6684, 0.999], ["Ga", 0.3471, 0.1735, 0.0001], ["Ga", 0.5051, 0.5039, 0.0003], ["Ga", 0.6696, 0.8321, 0.9985], ["Ga", 0.5022, 0.0014, 0.0], ["Ga", 0.6756, 0.3396, 0.0014], ["Ga", 0.8358, 0.666, 0.0028], ["Ga", 0.8303, 0.1654, 0.0002], ["N", 0.1696, 0.6705, 0.013], ["N", 0.3333, 0.0021, 0.0128], ["N", 0.1723, 0.167, 0.0103], ["N", 0.3359, 0.5018, 0.014], ["N", 0.5029, 0.8341, 0.0125], ["N", 0.5042, 0.3361, 0.0147], ["N", 0.6668, 0.6671, 0.0151], ["N", 0.8353, 0.002, 0.0134], ["N", 0.666, 0.1682, 0.0145], ["N", 0.8407, 0.5025, 0.0156], ["N", 0.0051, 0.8374, 0.0147], ["N", 0.0004, 0.332, 0.014], ["Ga", 0.1672, 0.6678, 0.055], ["Ga", 0.3329, 0.9995, 0.0552], ["Ga", 0.1668, 0.1644, 0.0556], ["Ga", 0.3356, 0.5022, 0.0562], ["Ga", 0.5012, 0.8335, 0.0549], ["Ga", 0.5008, 0.3339, 0.056], ["Ga", 0.6667, 0.6672, 0.056], ["Ga", 0.8332, 0.9997, 0.055], ["Ga", 0.6662, 0.1667, 0.0558], ["Ga", 0.8344, 0.5005, 0.0565], ["Ga", 0.0014, 0.834, 0.0557], ["Ga", 0.9982, 0.3331, 0.0562], ["N", 0.0, 0.5, 0.0694], ["N", 0.1667, 0.8333, 0.0694], ["N", 0.0, 0.0, 0.0694], ["N", 0.1667, 0.3333, 0.0694], ["N", 0.3333, 0.6667, 0.0694], ["N", 0.3333, 0.1667, 0.0694], ["N", 0.5, 0.5, 0.0694], ["N", 0.6667, 0.8333, 0.0694], ["N", 0.5, 0.0, 0.0694], ["N", 0.6667, 0.3333, 0.0694], ["N", 0.8333, 0.6667, 0.0694], ["N", 0.8333, 0.1667, 0.0694], ["Ga", 0.0, 0.5, 0.1113], ["Ga", 0.1667, 0.8333, 0.1113], ["Ga", 0.0, 0.0, 0.1113], ["Ga", 0.1667, 0.3333, 0.1113], ["Ga", 0.3333, 0.6667, 0.1113], ["Ga", 0.3333, 0.1667, 0.1113], ["Ga", 0.5, 0.5, 0.1113], ["Ga", 0.6667, 0.8333, 0.1113], ["Ga", 0.5, 0.0, 0.1113], ["Ga", 0.6667, 0.3333, 0.1113], ["Ga", 0.8333, 0.6667, 0.1113], ["Ga", 0.8333, 0.1667, 0.1113], ["N", 0.1667, 0.6667, 0.1251], ["N", 0.3333, 1.0, 0.1251], ["N", 0.1667, 0.1667, 0.1251], ["N", 0.3333, 0.5, 0.1251], ["N", 0.5, 0.8333, 0.1251], ["N", 0.5, 0.3333, 0.1251], ["N", 0.6667, 0.6667, 0.1251], ["N", 0.8333, 1.0, 0.1251], ["N", 0.6667, 0.1667, 0.1251], ["N", 0.8333, 0.5, 0.1251], ["N", 0.0, 0.8333, 0.1251], ["N", 1.0, 0.3333, 0.1251], ["Ga", 0.1667, 0.6667, 0.167], ["Ga", 0.3333, 1.0, 0.167], ["Ga", 0.1667, 0.1667, 0.167], ["Ga", 0.3333, 0.5, 0.167], ["Ga", 0.5, 0.8333, 0.167], ["Ga", 0.5, 0.3333, 0.167], ["Ga", 0.6667, 0.6667, 0.167], ["Ga", 0.8333, 1.0, 0.167], ["Ga", 0.6667, 0.1667, 0.167], ["Ga", 0.8333, 0.5, 0.167], ["Ga", 0.0, 0.8333, 0.167], ["Ga", 1.0, 0.3333, 0.167], ["N", 0.0, 0.5, 0.1807], ["N", 0.1667, 0.8333, 0.1807], ["N", 0.0, 0.0, 0.1807], ["N", 0.1667, 0.3333, 0.1807], ["N", 0.3333, 0.6667, 0.1807], ["N", 0.3333, 0.1667, 0.1807], ["N", 0.5, 0.5, 0.1807], ["N", 0.6667, 0.8333, 0.1807], ["N", 0.5, 0.0, 0.1807], ["N", 0.6667, 0.3333, 0.1807], ["N", 0.8333, 0.6667, 0.1807], ["N", 0.8333, 0.1667, 0.1807], ["Ga", 0.0, 0.5, 0.2227], ["Ga", 0.1667, 0.8333, 0.2227], ["Ga", 0.0, 0.0, 0.2227], ["Ga", 0.1667, 0.3333, 0.2227], ["Ga", 0.3333, 0.6667, 0.2227], ["Ga", 0.3333, 0.1667, 0.2227], ["Ga", 0.5, 0.5, 0.2227], ["Ga", 0.6667, 0.8333, 0.2227], ["Ga", 0.5, 0.0, 0.2227], ["Ga", 0.6667, 0.3333, 0.2227], ["Ga", 0.8333, 0.6667, 0.2227], ["Ga", 0.8333, 0.1667, 0.2227], ["N", 0.1667, 0.6667, 0.2364], ["N", 0.3333, 1.0, 0.2364], ["N", 0.1667, 0.1667, 0.2364], ["N", 0.3333, 0.5, 0.2364], ["N", 0.5, 0.8333, 0.2364], ["N", 0.5, 0.3333, 0.2364], ["N", 0.6667, 0.6667, 0.2364], ["N", 0.8333, 1.0, 0.2364], ["N", 0.6667, 0.1667, 0.2364], ["N", 0.8333, 0.5, 0.2364], ["N", 0.0, 0.8333, 0.2364], ["N", 1.0, 0.3333, 0.2364], ["H", 0.3333, 1.0, 0.2583], ["H", 0.1667, 0.1667, 0.2583], ["H", 0.3333, 0.5, 0.2583], ["H", 0.5, 0.8333, 0.2583], ["H", 0.6667, 0.6667, 0.2583], ["H", 0.6667, 0.1667, 0.2583], ["H", 0.8333, 0.5, 0.2583], ["H", 0.0, 0.8333, 0.2583], ["H", 1.0, 0.3333, 0.2583], ["O", 0.8292, 0.6309, 0.8746], ["O", 0.5857, 0.6826, 0.631], ["Si", 0.4849, 0.0779, 0.7984], ["O", 0.8793, 0.3282, 0.9147], ["O", 0.026, 0.6426, 0.7449], ["Y", 0.6157, 0.1565, 0.7381], ["Si", 0.103, 0.6017, 0.7692], ["O", 0.153, 0.5096, 0.9161], ["O", 0.2633, 0.7284, 0.7742], ["O", 0.3241, 0.1894, 0.8663], ["Si", 0.8357, 0.8167, 0.951], ["O", 0.5053, 0.9658, 0.7783], ["O", 0.6817, 0.8607, 0.8743], ["O", 0.6086, 0.4365, 0.9142], ["Si", 0.1843, 0.3868, 0.7425], ["Y", 0.1238, 0.0124, 0.8665], ["Si", 0.616, 0.8038, 0.841], ["Si", 0.9893, 0.2693, 0.6577], ["O", 0.012, 0.4825, 0.9623], ["O", 0.2168, 0.8259, 0.6401], ["O", 0.1214, 0.0437, 0.6943], ["O", 0.281, 0.7692, 0.9179], ["O", 0.7681, 0.127, 0.8615], ["O", 0.4414, 0.2204, 0.9544], ["O", 0.292, 0.4679, 0.7162], ["O", 0.7922, 0.1472, 0.7506], ["Si", 0.4877, 0.6619, 0.6586], ["O", 0.9102, 0.8094, 0.7388], ["Y", 0.5966, 0.6082, 0.8876], ["O", 0.0466, 0.7333, 0.6848], ["O", 0.6533, 0.6792, 0.8391], ["O", 0.5892, 0.0308, 0.7008], ["Y", 0.778, 0.3702, 0.672], ["O", 0.2575, 0.3432, 0.7671], ["Si", 0.3871, 0.8534, 0.7566], ["O", 0.6296, 0.327, 0.6403], ["O", 0.8445, 0.6875, 0.9649], ["O", 0.9425, 0.5784, 0.9167], ["O", 0.2645, 0.1623, 0.6419], ["O", 0.702, 0.5182, 0.7814], ["O", 0.3372, 0.0386, 0.6797], ["Si", 0.9571, 0.0048, 0.6874], ["O", 0.5086, 0.2027, 0.7766], ["Y", 0.2825, 0.5815, 0.8646], ["Si", 0.2717, 0.1401, 0.6757], ["Si", 0.5702, 0.3944, 0.9475], ["O", 0.8638, 0.4373, 0.8414], ["O", 0.5838, 0.4025, 0.8542], ["O", 0.0852, 0.8379, 0.903], ["O", 0.0232, 0.5694, 0.7999], ["Y", 0.4798, 0.3862, 0.7785], ["O", 0.4222, 0.6441, 0.9067], ["O", 0.3267, 0.0037, 0.8108], ["Y", 0.1092, 0.2555, 0.8058], ["Y", 0.8164, 0.6348, 0.8216], ["O", 0.9905, 0.3691, 0.6832], ["O", 0.8913, 0.1982, 0.8102], ["O", 0.3437, 0.8154, 0.6853], ["O", 0.6947, 0.8175, 0.9603], ["Si", 0.3084, 0.643, 0.9279], ["O", 0.6961, 0.3893, 0.9639], ["O", 0.7226, 0.3538, 0.7185], ["O", 0.8023, 0.1771, 0.9625], ["O", 0.8913, 0.7074, 0.6361], ["Si", 0.413, 0.341, 0.8518], ["Y", 0.1419, 0.5967, 0.669], ["Si", 0.029, 0.5103, 0.8329], ["Si", 0.748, 0.1054, 0.826], ["O", 0.7778, 0.0541, 0.9138], ["O", 0.4617, 0.7987, 0.7336], ["O", 0.7838, 0.5725, 0.6858], ["O", 0.5601, 0.7882, 0.6814], ["O", 0.6134, 0.1312, 0.8209], ["O", 0.5023, 0.4792, 0.9618], ["O", 0.8811, 0.8465, 0.677], ["Si", 0.1601, 0.9572, 0.8087], ["O", 0.957, 0.0481, 0.8757], ["O", 0.333, 0.0209, 0.9182], ["O", 0.1165, 0.626, 0.8567], ["O", 0.8303, 0.7688, 0.9168], ["O", 0.1192, 0.4712, 0.7585], ["O", 0.9715, 0.9665, 0.9595], ["Si", 0.941, 0.8903, 0.7693], ["O", 0.9806, 0.119, 0.6634], ["O", 0.4915, 0.9902, 0.641], ["O", 0.1341, 0.3615, 0.6399], ["O", 0.3381, 0.9458, 0.7387], ["Si", 0.2125, 0.8621, 0.9264], ["O", 0.1627, 0.8427, 0.959], ["Si", 0.3522, 0.9259, 0.6598], ["O", 0.1216, 0.4301, 0.8311], ["Si", 0.7679, 0.1766, 0.9298], ["O", 0.6185, 0.1729, 0.9204], ["O", 0.5297, 0.4752, 0.7306], ["O", 0.054, 0.2486, 0.7298], ["Si", 0.4185, 0.4394, 0.7051], ["O", 0.8656, 0.0125, 0.7131], ["O", 0.8431, 0.2208, 0.6401], ["Si", 0.9001, 0.7118, 0.6701], ["Y", 0.7739, 0.5591, 0.7357], ["O", 0.481, 0.9996, 0.9614], ["O", 0.1076, 0.9235, 0.775], ["O", 0.8488, 0.8054, 0.7952], ["Si", 0.9089, 0.1159, 0.7407], ["O", 0.3312, 0.6381, 0.9612], ["O", 0.9775, 0.5168, 0.64], ["O", 0.136, 0.0839, 0.8196], ["O", 0.3905, 0.4552, 0.8698], ["Si", 0.8039, 0.0236, 0.881], ["Si", 0.0006, 0.4776, 0.9286], ["Si", 0.9225, 0.7018, 0.9027], ["O", 0.4517, 0.7409, 0.8422], ["Si", 0.4995, 0.8665, 0.7012], ["O", 0.6948, 0.9396, 0.8206], ["Si", 0.4699, 0.1006, 0.9385], ["Y", 0.1257, 0.8603, 0.7244], ["O", 0.0693, 0.8402, 0.8324], ["Y", 0.7335, 0.3798, 0.879], ["O", 0.4648, 0.5237, 0.6748], ["O", 0.3443, 0.6466, 0.6437], ["O", 0.3547, 0.2767, 0.6954], ["O", 0.3681, 0.348, 0.8188], ["O", 0.9599, 0.0474, 0.7662]]}, "structure_after_r2scan": {"lattice_angstrom": [[9.567, 5.524, 0.0], [-9.567, 5.524, 0.0], [0.0, 0.0, 46.655]], "sites_fractional": [["Ga", 0.9916, 0.4976, 0.6017], ["Ga", 0.1713, 0.8336, 0.6021], ["Ga", 0.9993, 0.9998, 0.5963], ["Ga", 0.1607, 0.3362, 0.6019], ["Ga", 0.3309, 0.6643, 0.6027], ["Ga", 0.3264, 0.1697, 0.6046], ["Ga", 0.5091, 0.5142, 0.5997], ["Ga", 0.6577, 0.8164, 0.6003], ["Ga", 0.4989, 0.0021, 0.602], ["Ga", 0.6597, 0.3324, 0.6031], ["Ga", 0.8385, 0.6651, 0.5995], ["Ga", 0.8285, 0.172, 0.6019], ["N", 0.166, 0.6645, 0.5881], ["N", 0.333, 0.0066, 0.5886], ["N", 0.1624, 0.17, 0.5877], ["N", 0.3332, 0.5, 0.5884], ["N", 0.4978, 0.8313, 0.5885], ["N", 0.4915, 0.3362, 0.5891], ["N", 0.6774, 0.6678, 0.5841], ["N", 0.8265, 0.9956, 0.5907], ["N", 0.6623, 0.1658, 0.5876], ["N", 0.8271, 0.4951, 0.5865], ["N", 0.0075, 0.8377, 0.587], ["N", 0.9958, 0.3335, 0.5866], ["Ga", 0.1664, 0.6658, 0.5463], ["Ga", 0.3334, 0.0015, 0.5466], ["Ga", 0.1683, 0.1689, 0.5457], ["Ga", 0.333, 0.5, 0.5462], ["Ga", 0.4987, 0.8332, 0.5462], ["Ga", 0.499, 0.3334, 0.5468], ["Ga", 0.6682, 0.6663, 0.5439], ["Ga", 0.8312, 0.9999, 0.546], ["Ga", 0.6658, 0.167, 0.5462], ["Ga", 0.8322, 0.4984, 0.5457], ["Ga", 0.0015, 0.8328, 0.5451], ["Ga", 0.9996, 0.3341, 0.5457], ["N", 0.0, 0.5, 0.532], ["N", 0.1667, 0.8333, 0.532], ["N", 0.0, 0.0, 0.532], ["N", 0.1667, 0.3333, 0.532], ["N", 0.3333, 0.6667, 0.532], ["N", 0.3333, 0.1667, 0.532], ["N", 0.5, 0.5, 0.532], ["N", 0.6667, 0.8333, 0.532], ["N", 0.5, 0.0, 0.532], ["N", 0.6667, 0.3333, 0.532], ["N", 0.8333, 0.6667, 0.532], ["N", 0.8333, 0.1667, 0.532], ["Ga", 0.0, 0.5, 0.49], ["Ga", 0.1667, 0.8333, 0.49], ["Ga", 0.0, 0.0, 0.49], ["Ga", 0.1667, 0.3333, 0.49], ["Ga", 0.3333, 0.6667, 0.49], ["Ga", 0.3333, 0.1667, 0.49], ["Ga", 0.5, 0.5, 0.49], ["Ga", 0.6667, 0.8333, 0.49], ["Ga", 0.5, 0.0, 0.49], ["Ga", 0.6667, 0.3333, 0.49], ["Ga", 0.8333, 0.6667, 0.49], ["Ga", 0.8333, 0.1667, 0.49], ["N", 0.1667, 0.6667, 0.4763], ["N", 0.3333, 1.0, 0.4763], ["N", 0.1667, 0.1667, 0.4763], ["N", 0.3333, 0.5, 0.4763], ["N", 0.5, 0.8333, 0.4763], ["N", 0.5, 0.3333, 0.4763], ["N", 0.6667, 0.6667, 0.4763], ["N", 0.8333, 1.0, 0.4763], ["N", 0.6667, 0.1667, 0.4763], ["N", 0.8333, 0.5, 0.4763], ["N", 0.0, 0.8333, 0.4763], ["N", 1.0, 0.3333, 0.4763], ["Ga", 0.1667, 0.6667, 0.4344], ["Ga", 0.3333, 1.0, 0.4344], ["Ga", 0.1667, 0.1667, 0.4344], ["Ga", 0.3333, 0.5, 0.4344], ["Ga", 0.5, 0.8333, 0.4344], ["Ga", 0.5, 0.3333, 0.4344], ["Ga", 0.6667, 0.6667, 0.4344], ["Ga", 0.8333, 1.0, 0.4344], ["Ga", 0.6667, 0.1667, 0.4344], ["Ga", 0.8333, 0.5, 0.4344], ["Ga", 0.0, 0.8333, 0.4344], ["Ga", 1.0, 0.3333, 0.4344], ["N", 0.0, 0.5, 0.4207], ["N", 0.1667, 0.8333, 0.4207], ["N", 0.0, 0.0, 0.4207], ["N", 0.1667, 0.3333, 0.4207], ["N", 0.3333, 0.6667, 0.4207], ["N", 0.3333, 0.1667, 0.4207], ["N", 0.5, 0.5, 0.4207], ["N", 0.6667, 0.8333, 0.4207], ["N", 0.5, 0.0, 0.4207], ["N", 0.6667, 0.3333, 0.4207], ["N", 0.8333, 0.6667, 0.4207], ["N", 0.8333, 0.1667, 0.4207], ["Ga", 0.0, 0.5, 0.3787], ["Ga", 0.1667, 0.8333, 0.3787], ["Ga", 0.0, 0.0, 0.3787], ["Ga", 0.1667, 0.3333, 0.3787], ["Ga", 0.3333, 0.6667, 0.3787], ["Ga", 0.3333, 0.1667, 0.3787], ["Ga", 0.5, 0.5, 0.3787], ["Ga", 0.6667, 0.8333, 0.3787], ["Ga", 0.5, 0.0, 0.3787], ["Ga", 0.6667, 0.3333, 0.3787], ["Ga", 0.8333, 0.6667, 0.3787], ["Ga", 0.8333, 0.1667, 0.3787], ["N", 0.1667, 0.6667, 0.365], ["N", 0.3333, 1.0, 0.365], ["N", 0.1667, 0.1667, 0.365], ["N", 0.3333, 0.5, 0.365], ["N", 0.5, 0.8333, 0.365], ["N", 0.5, 0.3333, 0.365], ["N", 0.6667, 0.6667, 0.365], ["N", 0.8333, 1.0, 0.365], ["N", 0.6667, 0.1667, 0.365], ["N", 0.8333, 0.5, 0.365], ["N", 0.0, 0.8333, 0.365], ["N", 1.0, 0.3333, 0.365], ["H", 0.3333, 1.0, 0.3431], ["H", 0.1667, 0.1667, 0.3431], ["H", 0.3333, 0.5, 0.3431], ["H", 0.5, 0.8333, 0.3431], ["H", 0.6667, 0.6667, 0.3431], ["H", 0.6667, 0.1667, 0.3431], ["H", 0.8333, 0.5, 0.3431], ["H", 0.0, 0.8333, 0.3431], ["H", 1.0, 0.3333, 0.3431], ["Ga", 0.0021, 0.501, 0.0002], ["Ga", 0.165, 0.8339, 0.998], ["Ga", 0.9969, 0.9946, 0.9978], ["Ga", 0.1685, 0.3354, 0.0057], ["Ga", 0.3339, 0.6672, 0.9989], ["Ga", 0.3465, 0.1719, 0.9997], ["Ga", 0.5046, 0.5023, 1.0], ["Ga", 0.669, 0.8312, 0.9984], ["Ga", 0.5015, 0.0003, 0.0], ["Ga", 0.675, 0.3388, 0.0011], ["Ga", 0.8353, 0.6654, 0.0026], ["Ga", 0.8296, 0.1647, 0.0], ["N", 0.1693, 0.6696, 0.013], ["N", 0.3329, 0.001, 0.0129], ["N", 0.1712, 0.1661, 0.0102], ["N", 0.3361, 0.501, 0.0139], ["N", 0.5025, 0.8331, 0.0125], ["N", 0.5037, 0.3349, 0.0146], ["N", 0.6661, 0.6661, 0.015], ["N", 0.8348, 0.0012, 0.0133], ["N", 0.6655, 0.1675, 0.0144], ["N", 0.8402, 0.5019, 0.0154], ["N", 0.0047, 0.8367, 0.0146], ["N", 0.9998, 0.3307, 0.0141], ["Ga", 0.1671, 0.6678, 0.0549], ["Ga", 0.3328, 0.9994, 0.0551], ["Ga", 0.1668, 0.1643, 0.0553], ["Ga", 0.3356, 0.502, 0.056], ["Ga", 0.5012, 0.8334, 0.0548], ["Ga", 0.5008, 0.3338, 0.0559], ["Ga", 0.6665, 0.6671, 0.0558], ["Ga", 0.8331, 0.9996, 0.0549], ["Ga", 0.6661, 0.1667, 0.0557], ["Ga", 0.8343, 0.5005, 0.0563], ["Ga", 0.0012, 0.8339, 0.0555], ["Ga", 0.9981, 0.3328, 0.0561], ["N", 0.0, 0.5, 0.0694], ["N", 0.1667, 0.8333, 0.0694], ["N", 0.0, 0.0, 0.0694], ["N", 0.1667, 0.3333, 0.0694], ["N", 0.3333, 0.6667, 0.0694], ["N", 0.3333, 0.1667, 0.0694], ["N", 0.5, 0.5, 0.0694], ["N", 0.6667, 0.8333, 0.0694], ["N", 0.5, 0.0, 0.0694], ["N", 0.6667, 0.3333, 0.0694], ["N", 0.8333, 0.6667, 0.0694], ["N", 0.8333, 0.1667, 0.0694], ["Ga", 0.0, 0.5, 0.1113], ["Ga", 0.1667, 0.8333, 0.1113], ["Ga", 0.0, 0.0, 0.1113], ["Ga", 0.1667, 0.3333, 0.1113], ["Ga", 0.3333, 0.6667, 0.1113], ["Ga", 0.3333, 0.1667, 0.1113], ["Ga", 0.5, 0.5, 0.1113], ["Ga", 0.6667, 0.8333, 0.1113], ["Ga", 0.5, 0.0, 0.1113], ["Ga", 0.6667, 0.3333, 0.1113], ["Ga", 0.8333, 0.6667, 0.1113], ["Ga", 0.8333, 0.1667, 0.1113], ["N", 0.1667, 0.6667, 0.1251], ["N", 0.3333, 1.0, 0.1251], ["N", 0.1667, 0.1667, 0.1251], ["N", 0.3333, 0.5, 0.1251], ["N", 0.5, 0.8333, 0.1251], ["N", 0.5, 0.3333, 0.1251], ["N", 0.6667, 0.6667, 0.1251], ["N", 0.8333, 1.0, 0.1251], ["N", 0.6667, 0.1667, 0.1251], ["N", 0.8333, 0.5, 0.1251], ["N", 0.0, 0.8333, 0.1251], ["N", 1.0, 0.3333, 0.1251], ["Ga", 0.1667, 0.6667, 0.167], ["Ga", 0.3333, 1.0, 0.167], ["Ga", 0.1667, 0.1667, 0.167], ["Ga", 0.3333, 0.5, 0.167], ["Ga", 0.5, 0.8333, 0.167], ["Ga", 0.5, 0.3333, 0.167], ["Ga", 0.6667, 0.6667, 0.167], ["Ga", 0.8333, 1.0, 0.167], ["Ga", 0.6667, 0.1667, 0.167], ["Ga", 0.8333, 0.5, 0.167], ["Ga", 0.0, 0.8333, 0.167], ["Ga", 1.0, 0.3333, 0.167], ["N", 0.0, 0.5, 0.1807], ["N", 0.1667, 0.8333, 0.1807], ["N", 0.0, 0.0, 0.1807], ["N", 0.1667, 0.3333, 0.1807], ["N", 0.3333, 0.6667, 0.1807], ["N", 0.3333, 0.1667, 0.1807], ["N", 0.5, 0.5, 0.1807], ["N", 0.6667, 0.8333, 0.1807], ["N", 0.5, 0.0, 0.1807], ["N", 0.6667, 0.3333, 0.1807], ["N", 0.8333, 0.6667, 0.1807], ["N", 0.8333, 0.1667, 0.1807], ["Ga", 0.0, 0.5, 0.2227], ["Ga", 0.1667, 0.8333, 0.2227], ["Ga", 0.0, 0.0, 0.2227], ["Ga", 0.1667, 0.3333, 0.2227], ["Ga", 0.3333, 0.6667, 0.2227], ["Ga", 0.3333, 0.1667, 0.2227], ["Ga", 0.5, 0.5, 0.2227], ["Ga", 0.6667, 0.8333, 0.2227], ["Ga", 0.5, 0.0, 0.2227], ["Ga", 0.6667, 0.3333, 0.2227], ["Ga", 0.8333, 0.6667, 0.2227], ["Ga", 0.8333, 0.1667, 0.2227], ["N", 0.1667, 0.6667, 0.2364], ["N", 0.3333, 1.0, 0.2364], ["N", 0.1667, 0.1667, 0.2364], ["N", 0.3333, 0.5, 0.2364], ["N", 0.5, 0.8333, 0.2364], ["N", 0.5, 0.3333, 0.2364], ["N", 0.6667, 0.6667, 0.2364], ["N", 0.8333, 1.0, 0.2364], ["N", 0.6667, 0.1667, 0.2364], ["N", 0.8333, 0.5, 0.2364], ["N", 0.0, 0.8333, 0.2364], ["N", 1.0, 0.3333, 0.2364], ["H", 0.3333, 1.0, 0.2583], ["H", 0.1667, 0.1667, 0.2583], ["H", 0.3333, 0.5, 0.2583], ["H", 0.5, 0.8333, 0.2583], ["H", 0.6667, 0.6667, 0.2583], ["H", 0.6667, 0.1667, 0.2583], ["H", 0.8333, 0.5, 0.2583], ["H", 0.0, 0.8333, 0.2583], ["H", 1.0, 0.3333, 0.2583], ["O", 0.8218, 0.6179, 0.8756], ["O", 0.5754, 0.67, 0.6307], ["Si", 0.4726, 0.0606, 0.7983], ["O", 0.8743, 0.3242, 0.9148], ["O", 0.0204, 0.6273, 0.7446], ["Y", 0.6072, 0.1456, 0.7383], ["Si", 0.0956, 0.5854, 0.7692], ["O", 0.1482, 0.5022, 0.9164], ["O", 0.2603, 0.7055, 0.772], ["O", 0.3138, 0.1831, 0.8666], ["Si", 0.8324, 0.8135, 0.9507], ["O", 0.4954, 0.9499, 0.7783], ["O", 0.6726, 0.8548, 0.8748], ["O", 0.6026, 0.4272, 0.9138], ["Si", 0.1706, 0.3683, 0.7431], ["Y", 0.1157, 0.0038, 0.8662], ["Si", 0.6096, 0.7948, 0.8414], ["Si", 0.9859, 0.2626, 0.658], ["O", 0.0081, 0.4726, 0.9627], ["O", 0.2129, 0.8244, 0.6401], ["O", 0.1127, 0.032, 0.6943], ["O", 0.2736, 0.7616, 0.9181], ["O", 0.7594, 0.1202, 0.8613], ["O", 0.4386, 0.2145, 0.9544], ["O", 0.2793, 0.4567, 0.7173], ["O", 0.7833, 0.135, 0.7504], ["Si", 0.4798, 0.6547, 0.6585], ["O", 0.9003, 0.7938, 0.7387], ["Y", 0.5924, 0.6048, 0.8886], ["O", 0.0408, 0.7258, 0.6846], ["O", 0.6496, 0.6719, 0.8405], ["O", 0.5867, 0.0274, 0.7], ["Y", 0.7708, 0.3599, 0.6729], ["O", 0.2454, 0.3237, 0.7671], ["Si", 0.3822, 0.8382, 0.7558], ["O", 0.628, 0.3231, 0.6404], ["O", 0.8403, 0.6839, 0.9647], ["O", 0.9426, 0.577, 0.9183], ["O", 0.2545, 0.149, 0.6417], ["O", 0.69, 0.502, 0.7814], ["O", 0.3338, 0.0344, 0.6801], ["Si", 0.9488, 0.9942, 0.6876], ["O", 0.494, 0.185, 0.7766], ["Y", 0.2772, 0.5733, 0.8648], ["Si", 0.2621, 0.1302, 0.6758], ["Si", 0.5668, 0.3881, 0.9471], ["O", 0.8586, 0.4315, 0.8413], ["O", 0.5758, 0.3867, 0.8527], ["O", 0.0797, 0.8319, 0.903], ["O", 0.0217, 0.5648, 0.8002], ["Y", 0.4677, 0.3703, 0.779], ["O", 0.4175, 0.6391, 0.907], ["O", 0.3149, 0.985, 0.8109], ["Y", 0.1007, 0.2457, 0.8066], ["Y", 0.8037, 0.6188, 0.8219], ["O", 0.9874, 0.3637, 0.6833], ["O", 0.8822, 0.1883, 0.8097], ["O", 0.3416, 0.8109, 0.6848], ["O", 0.6916, 0.8146, 0.9601], ["Si", 0.303, 0.6368, 0.928], ["O", 0.6936, 0.3843, 0.9634], ["O", 0.7105, 0.3419, 0.7186], ["O", 0.7966, 0.1695, 0.9624], ["O", 0.8829, 0.6962, 0.6362], ["Si", 0.4065, 0.3336, 0.8518], ["Y", 0.1362, 0.5918, 0.6695], ["Si", 0.0242, 0.5042, 0.8332], ["Si", 0.7395, 0.0954, 0.8257], ["O", 0.7762, 0.0508, 0.9135], ["O", 0.4639, 0.7933, 0.7323], ["O", 0.7781, 0.5632, 0.6862], ["O", 0.5589, 0.7867, 0.6796], ["O", 0.6031, 0.1175, 0.8204], ["O", 0.5013, 0.4749, 0.9615], ["O", 0.8736, 0.8374, 0.6763], ["Si", 0.1492, 0.9422, 0.8089], ["O", 0.9482, 0.0402, 0.8744], ["O", 0.3299, 0.0144, 0.918], ["O", 0.1122, 0.6192, 0.8571], ["O", 0.8263, 0.7637, 0.9167], ["O", 0.1005, 0.4457, 0.7602], ["O", 0.9684, 0.9632, 0.9592], ["Si", 0.9298, 0.8745, 0.7693], ["O", 0.9728, 0.1104, 0.664], ["O", 0.4873, 0.9878, 0.6409], ["O", 0.1305, 0.3511, 0.64], ["O", 0.3291, 0.9287, 0.7385], ["Si", 0.2073, 0.8567, 0.9263], ["O", 0.1591, 0.8404, 0.959], ["Si", 0.3486, 0.9228, 0.6599], ["O", 0.1136, 0.4205, 0.8318], ["Si", 0.7644, 0.1717, 0.9297], ["O", 0.614, 0.1658, 0.9202], ["O", 0.5186, 0.4638, 0.7307], ["O", 0.0435, 0.2314, 0.7291], ["Si", 0.4059, 0.4301, 0.7056], ["O", 0.8533, 0.9963, 0.7131], ["O", 0.8406, 0.2156, 0.6401], ["Si", 0.893, 0.7023, 0.6702], ["Y", 0.7611, 0.5459, 0.7363], ["O", 0.4771, 0.9938, 0.9615], ["O", 0.0966, 0.9085, 0.7751], ["O", 0.8368, 0.7877, 0.795], ["Si", 0.8978, 0.1002, 0.7406], ["O", 0.3265, 0.6325, 0.9613], ["O", 0.9768, 0.5112, 0.6398], ["O", 0.129, 0.072, 0.8192], ["O", 0.391, 0.4512, 0.8701], ["Si", 0.7964, 0.0174, 0.8806], ["Si", 0.9965, 0.472, 0.929], ["Si", 0.9176, 0.6941, 0.9031], ["O", 0.4451, 0.7303, 0.8417], ["Si", 0.4989, 0.8631, 0.7003], ["O", 0.6895, 0.93, 0.821], ["Si", 0.4659, 0.094, 0.9384], ["Y", 0.1163, 0.8456, 0.7252], ["O", 0.057, 0.8271, 0.8328], ["Y", 0.7234, 0.3672, 0.8782], ["O", 0.4525, 0.5181, 0.6758], ["O", 0.3373, 0.6409, 0.6434], ["O", 0.3421, 0.2689, 0.695], ["O", 0.3577, 0.34, 0.8191], ["O", 0.947, 0.0304, 0.766]]}, "definitions": "The barrier for holes is the channel's valence edge less the insulator's, and that for electrons is the insulator's conduction edge less the channel's. By our own rule, the glass's valence edge passes over one filled level for every 20 anions, which in oxides usually puts it 0.2 to 0.7 eV under the highest, and with nitrogen can put it further. Its conduction edge passes over up to as many empty levels that are spread over fewer than ten atoms.", "notes_on_the_results": {"known_limit": "Against 12 measured cases on GaN and SiC, ten of this method's conduction edges were within about 0.8 eV, as often high as low. MgO's was about 3 eV too low, and that of an oxide of Al and Ti 1.5 eV too high. So a change in the barrier for electrons between insulators was no better than predicting none. "}, "run_times": ["r²SCAN and HSE06 on the channel's crystal (4 atoms): 11 s on 16 vCPUs (Intel Xeon).", "melt, quench and vibrations of the glass with PET-MAD, 6 runs (114 atoms): 1,018 to 1,078 s each on 4 vCPUs (Intel Xeon).", "r²SCAN relaxation of the glass in the DFT code, 6 runs (114 atoms): 362 to 572 s each on 16 vCPUs (AMD EPYC, Intel Xeon).", "levels of the glass in the DFT code, once with HSE06 and twice with dielectric-dependent PBE0, 6 runs (114 atoms): 192 to 746 s each on 16 vCPUs (AMD EPYC, Intel Xeon).", "melt and quench of the insulator on the channel with PET-MAD, 10 runs (291 atoms): 843 to 1,923 s each on 16 vCPUs (AMD EPYC, Intel Xeon).", "r²SCAN relaxation of the stack in the DFT code, 10 runs (381 atoms): 262 to 551 s each on 16 vCPUs (AMD EPYC, Intel Xeon)."]}